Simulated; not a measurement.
{"formula": "Ba2MnTeO6", "space_group": "Fm-3m", "property": "band gap and magnetic moments under pressure", "method": {"name": "r²SCAN+U (U = 1.7 eV on Mn), from cells of slightly less and more volume with the shape and atoms relaxed, at 0 K", "program": "dft", "known_error": "In our tests of r²SCAN on nine mostly stiff crystals without moments, the gap's dE/d ln V was on average 1.0 eV from the measured one and its dE/dP 7 meV per GPa, though a soft crystal's error per GPa can be many times that, and those tests say nothing of a magnet's slopes."}, "notes": ["The slopes leave out spin–orbit coupling, which can change them.", "The remaining notes are on the crystal's structure and ground state.", "In our tests on oxides of divalent Mn or Ni, the gap in r²SCAN with a U was mostly too narrow, by up to 1.8 eV.", "r²SCAN+U can choose the wrong magnetic order, or give one to a crystal that really has none."], "values": {"gap_slope_with_pressure_meV_per_GPa": -11.5, "gap_slope_with_log_volume_eV": 1.48, "least_direct_gap_slope_with_log_volume_eV": 1.48, "log_moment_slope_with_log_volume": 0.08, "hydrostatic_bulk_modulus_GPa": 128}, "structure": {"cell": {"a": 8.233}, "sites": [["Ba", "8c", 0.25, 0.25, 0.25], ["Mn", "4a", 0, 0, 0], ["Te", "4b", 0.5, 0.5, 0.5], ["O", "24e", 0.264, 0, 0]], "relaxed_in": "r²SCAN+U (U = 1.7 eV on Mn)", "starting_structure": "a measured one from the Crystallography Open Database"}, "ground_state": {"method": "r²SCAN+U", "program": "dft", "energy_above_hull_meV_per_atom": 0, "band_gap_eV": 1.56, "band_gap_with_spin_orbit_eV": 1.57, "magnetic_order": "antiferromagnetic"}, "notes_on_the_results": {"notes": ["With 2% less and more volume (steps of 0.02 in ln V), and the shape and atoms relaxed, in the same magnetic order, the pressure changes by +2.69 and −2.44 GPa, which is a bulk modulus of 128 GPa.", "The r²SCAN+U gap changes by −29 meV when squeezed and by +30 meV when stretched, so dE/d ln V is 1.48 eV and dE/dP is −11.5 meV per GPa.", "The gap stays direct, so the least direct gap has nearly the same slope.", "The integral of the spin density's size, which is 0.49 μB per atom, changes by −0.17% when squeezed and by +0.16% when stretched, so d ln m/d ln V is 0.08."]}, "run_times": {"this_property": ["r²SCAN+U relaxation in a fixed cell, 5 runs (20 atoms, 150 k-points, spin-polarised): from 12 s (1 step) to 20 s (3 steps) on 16 vCPUs (AMD EPYC), summing to 79 s.", "r²SCAN+U single point with band energies, 3 runs (20 atoms, 150 k-points, bands at 16 k-points, spin-polarised): 9 to 11 s each on 16 vCPUs (AMD EPYC), summing to 30 s.", "Together these used 29 vCPU-minutes."]}}